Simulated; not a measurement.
{"formula": "NbVMnNi9", "space_group": "R3m", "property": "Bader charges", "method": {"name": "r²SCAN, with Bader's analysis of the density", "program": "our DFT code", "known_error": "In our tests on over 100 crystals, our DFT code's and VASP's mean charges of an element differed by 0.01 e in the median, and by about 0.3 e at most, in perchlorates, where our DFT code's match a calculation with all the electrons."}, "notes": ["A Bader charge is not an oxidation state: in a salt it's usually smaller, and in an alloy it also counts how the atoms share the space.", "Our own script averages the atoms' charges, and gives any maximum of the density on a bond between two like atoms of a non-metal or metalloid to those atoms.", "Electrons between the atoms, as in an electride, count as an atom's unless the density has a maximum there.", "The remaining notes are on the crystal's structure and ground state.", "r²SCAN can give a metal moments that are too large, or that the real one lacks, and can choose the wrong order."], "structure": {"cell": {"a": 5.051, "c": 18.533}, "sites": [["Nb", "3a", 0, 0, 0], ["V", "3a", 0, 0, 0.2194], ["Mn", "3a", 0, 0, 0.4369], ["Ni", "9b", 0.1619, 0.8381, 0.7772], ["Ni", "9b", 0.166, 0.834, 0.5524], ["Ni", "9b", 0.1713, 0.8287, 0.3275]], "relaxed_in": "r²SCAN", "starting_structure": "a calculated one, made by putting other elements into a structure from the Materials Project or the Crystallography Open Database and relaxing it with the learned potential PET-OMat"}, "values": {"mean_charges_e": {"Nb": 1.27, "V": 1.16, "Mn": 0.77, "Ni": -0.36}, "mean_basin_volumes_Å3": {"Nb": 12.0, "V": 9.4, "Mn": 10.1, "Ni": 11.7}}, "ground_state": {"method": "r²SCAN", "program": "our DFT code", "energy_above_hull_meV_per_atom": 32, "magnetic_order": "ferromagnetic"}, "run_times": {"this_property": ["Our DFT code, r²SCAN single point with Bader charges (12 atoms, 800 k-points, spin-polarised): 78 s on 16 vCPUs (AMD EPYC)."]}}